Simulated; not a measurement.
{"formula": "Ba3Bi2TeO9", "space_group": "P-3c1", "property": "the gap in a hybrid whose share of exact exchange follows the crystal's screening", "method": {"name": "a dielectric-dependent hybrid, starting from the crystal as relaxed in r²SCAN", "program": "dft", "run_in": "DD-r²SCANH with spin–orbit coupling", "in_general": "DD-r²SCANH is r²SCAN with a share 1/ε∞ of exact exchange at every range. Elements beyond Ni bring spin–orbit coupling, except beside some lanthanides. Zero-point motion, narrowing wide gaps by up to 1 eV, is omitted. Allowing for both, over 39 solids (Riemelmoser et al., 2026, Nat. Commun. 17, 8323) its mean error was 0.1 eV for gaps under 4.5 eV and 0.4 above. HSE06 rivals it only below 2 eV. The DFT code gives the permittivity and the levels, and our own scripts find the band edges among them.", "caveats": ["This hybrid has no fitted number, but its authors chose r²SCAN as its base by agreement with measured band gaps, and this crystal may have been among those compared."]}, "notes": ["The DFT code calculated the crystal as relaxed in r²SCAN, with no atom moved, in the dielectric-dependent hybrid DD-r²SCANH, which here is r²SCAN with 20.0% exact exchange at every range."], "structure": {"cell": {"a": 6.212, "c": 14.819}, "sites": [["Ba", "2a", 0, 0, 0.25], ["Ba", "4d", "1/3", "2/3", 0.081], ["Bi", "4d", "1/3", "2/3", 0.3324], ["Te", "2b", 0, 0, 0], ["O", "6f", 0.4459, 0, 0.25], ["O", "12g", 0.0759, 0.2857, 0.9248]], "relaxed_in": "r²SCAN", "starting_structure": "a measured one from the Crystallography Open Database"}, "values": {"band_gap_by_DD-r²SCANH_in_eV": 2.86, "excess_of_the_least_direct_gap_over_the_band_gap_by_DD-r²SCANH_in_eV": 0.16, "electronic_permittivity_by_r²SCAN": 5.01}, "notes_on_the_results": {"notes": ["That share is the inverse of the electronic permittivity, which by perturbation theory in r²SCAN is 5.01, the mean of the principal values 4.81, 5.11 and 5.11.", "Band gap in DD-r²SCANH, with spin–orbit coupling: 2.86 eV, indirect, from a point near k = (0.01, 0.25, 0.11) to Γ. At their nearest, the two edges' k-points lie 0.30 Å⁻¹ apart. The least direct gap is 3.02 eV, at Γ. Without the coupling the band gap is 3.76 eV. The change that the coupling makes was found on a coarser k-mesh. Here k is in the reciprocal axes of the conventional cell."]}, "run_times": {"this_calculation": ["r²SCAN DFPT permittivity and Born charges with their ground state (30 atoms, 36 k-points, further k-points of its own for the field's response): 38 s on 16 vCPUs (AMD EPYC).", "r²SCAN-based global hybrid single point with band energies, 2 runs (30 atoms): 2.0 min (9 k-points, bands at 7 k-points) and 4.4 min (36 k-points, bands at 6 k-points) on 16 vCPUs (AMD EPYC).", "r²SCAN-based global hybrid+SOC single point with band energies (30 atoms, 9 k-points, bands at 2 k-points): 3.4 min on 32 vCPUs (AMD EPYC).", "Together these used 3.7 vCPU-hours."]}}